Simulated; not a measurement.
{"formula": "Mg2Pd6B", "space_group": "P4/mmm", "property": "optical response and colour of a metal", "method": {"name": "r²SCAN", "program": "dft", "known_error": "In our tests on 21 metals, its reflectance near 633 nm missed the measured one by 4 percentage points in the median, but by 19 to 28 in copper, TiN and AuAl₂, and in an earlier test by 38 in VN."}, "notes": ["The spectrum is that of independent particles, without local fields or spin–orbit coupling. The free electrons' damping isn't calculated, but taken as 0.1 eV. The transitions between bands are smeared by 0.1 eV, and their lifetimes, which would smooth peaks and dips, are left out.", "A reflectance is a flat surface's at normal incidence, and the colour is that of its mirror reflection in daylight. They and ε are means over polarisations. The film is free-standing and has that mean ε, and the sunlight is AM1.5G. The sphere is far smaller than the wavelength, and a value for a range is a mean over photon energy.", "The lowest plasmon is taken as the first energy at which ε₁ rises through zero with an ε₂ under 2, or under 5 if that zero is sharp."], "values": {"unscreened_plasma_energy_of_free_electrons_eV": 4.32, "least_unscreened_plasma_energy_over_polarisations_eV": 3.91, "polarisation_of_plasmon_and_onset": "along c", "lowest_plasmon_eV": null, "interband_onset_eV": null, "reflectance_percent": {"450 nm": 58, "550 nm": 63, "633 nm": 64, "650 nm": 65}, "permittivity_at_633_nm": {"ε1": -9.3, "ε2": 22}, "interband_ε2": {"0.5 eV": 40, "0.75 eV": 35, "1 eV": 39, "1.25 eV": 42, "1.5 eV": 35, "2 eV": 21, "3 eV": 8.2, "5 eV": 4.5}, "plasmonic_quality_−ε1/ε2_at_633_nm": 0.42, "colour_CIELAB": {"L*": 83, "a*": 0, "b*": 4, "C*": 4}, "sunlight_absorbed_by_an_opaque_piece_percent": 37, "daylight_through_a_10_nm_film_percent": 24, "width_of_hyperbolic_range_eV": 0.0, "absorption_of_a_small_sphere_in_water_um2_per_um3": {"400 to 700 nm": 20, "700 to 1350 nm": 3.9}, "mean_interband_ε2_from_800_to_2500_nm": 39}, "structure": {"cell": {"a": 4.161, "c": 7.622}, "sites": [["Mg", "2g", 0, 0, 0.2607], ["Pd", "2e", 0, 0.5, 0.5], ["Pd", "2f", 0, 0.5, 0], ["Pd", "2h", 0.5, 0.5, 0.265], ["B", "1c", 0.5, 0.5, 0]], "relaxed_in": "r²SCAN", "starting_structure": "a calculated one, made by putting other elements into a structure from the Materials Project or the Crystallography Open Database and relaxing it with the learned potential PET-OMat"}, "ground_state": {"method": "r²SCAN", "program": "dft", "energy_above_hull_meV_per_atom": 68, "magnetic_order": "none"}, "notes_on_the_results": {"notes": ["The free electrons' plasma energy is 4.32 eV (3.9 across c and 5.0 along c). The plasmon is given for light polarised along c, where the crystal conducts best. That polarisation's ε₁ first rises through zero at 0.89 eV, but with an ε₂ of 30 that is too damped to count as a plasmon. That polarisation has no plasmon up to 24 eV.", "Up to 8 eV, the mean ε₂ of the transitions between bands has a local peak of 47 at 1.2 eV. For light polarised along c, the ε₂ of the transitions between bands is already over 1 at 0.3 eV, the lowest energy that is looked at, so no onset is given.", "At 633 nm, depending on the polarisation, it reflects 63% across c and 67% along c, a contrast of 3 points by the unrounded values.", "The absorption of a small sphere of it in water has no strong, clear peak between 0.5 and 5 eV, but rises to 84 μm² per μm³ by 5 eV. The sphere's plasmon needs ε₁ near −3.5 and a small ε₂.", "From 5.61 eV to 5.83 eV, ε₁ is negative for one polarisation and positive for another, and that is the widest of several such stretches. But to count as hyperbolic it has to be larger in size than ε₂ in both, and no such range is 0.05 eV wide. Within that stretch it comes nearest at 5.74 eV, where ε is −0.27 + 3.5i across c and 0.30 + 3.7i along c.", "The remaining notes are on the crystal's structure and ground state.", "The crystal lies 68 meV per atom above another structure of this formula, one from Alexandria in space group Fm-3m."]}, "run_times": {"this_property": ["r²SCAN single point with independent-particle optics (9 atoms, 432 k-points, 138 bands, k·p interpolation between the k-points): 87 s on 4 vCPUs (AMD EPYC)."]}}